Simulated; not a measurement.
{"formula": "Ni7Pt4", "space_group": "P-1", "property": "orbital make-up of the electronic states", "method": {"name": "r²SCAN, with Löwdin's projections of the states", "program": "our DFT code", "known_error": "In our tests on 61 crystals, our DFT code and VASP agreed within 0.05 eV on a centre and 1 point on a share nine times in ten, but another choice of orbitals often changes a share by 10 to 60% of itself, and typically moves a centre by 0.1 eV, or by 0.3 for an early metal's d and 0.7 for a metal's p."}, "notes": ["Our DFT code projects the states on free atoms' orbitals, made orthogonal by Löwdin's method, and our own script averages over energy, so counts and shares are approximate.", "A shell's centre is the mean energy of the middle 80% of its filled states, over all its element's atoms, and its marks are the means around their 10% and 90% points. Its count includes its share of the bonds, so a formally empty shell has one too.", "Energies are from the Fermi level, and states are counted down to −12 eV. A shell may have gaps between its marks, so its centre is a mean and needn't be a level. Weight in a distant band can pull a mark far out, and the centre too.", "Densities of states are of both spins, and are converged to about 5%, except beside narrow peaks and in dips. Those at the Fermi level are averaged over about 0.1 eV, so beside a steep edge they take in its tail.", "The rest of the states lies in shells that aren't named, such as most elements' outer s, or in no orbital, as between the atoms. Most metals' empty p shells aren't projected on, so their neighbours' counts and shares take in part of that weight.", "These states are calculated without spin–orbit coupling, which would split Pt 5d.", "The remaining notes are on the crystal's structure and ground state.", "r²SCAN can give a metal moments that are too large, or that the real one lacks, and can choose the wrong order."], "values": {"filled_shells": {"Ni 3d": {"electrons_per_atom": 8.8, "centre_eV": -2.15, "lower_mark_eV": -4.3, "upper_mark_eV": -0.7}, "Pt 5d": {"electrons_per_atom": 9.0, "centre_eV": -3.94, "lower_mark_eV": -6.1, "upper_mark_eV": -1.0}}, "states_at_the_fermi_level_per_eV_per_atom": 0.93, "mean_states_per_eV_per_atom_in_ranges_from_the_fermi_level": {"−1.5 to 0 eV": 1.62, "−0.3 to 0 eV": 0.95, "0 to 0.3 eV": 0.94, "0 to 1.5 eV": 0.65}, "shares_at_the_fermi_level_percent": {"Ni 3d": 69, "Pt 5d": 21, "the rest": 9}, "states_at_the_fermi_level_per_eV_per_atom_of_its_element": {"Ni 3d": 1.01, "Pt 5d": 0.54}}, "structure": {"cell": {"a": 4.467, "b": 4.56, "c": 6.928, "alpha": 96.35, "beta": 89.9, "gamma": 99.5}, "sites": [["Ni", "1a", 0, 0, 0], ["Ni", "2i", 0.2709, 0.6313, 0.5441], ["Ni", "2i", 0.359, 0.1802, 0.7305], ["Ni", "2i", 0.4525, 0.7364, 0.9121], ["Pt", "2i", 0.0956, 0.5457, 0.1808], ["Pt", "2i", 0.1988, 0.0954, 0.364]], "relaxed_in": "r²SCAN", "starting_structure": "a calculated one from the Alexandria database"}, "ground_state": {"method": "r²SCAN", "program": "our DFT code", "energy_above_hull_meV_per_atom": 31, "magnetic_order": "ferromagnetic"}, "notes_on_the_results": {"notes": ["Within 1.5 eV of the Fermi level the density of states, per eV and atom and averaged over about 0.1 eV, is highest (2.39) at −1.30 eV. Within 1.5 eV of the Fermi level it is lowest (0.28) at +1.35 eV."]}, "run_times": {"this_property": ["Our DFT code, r²SCAN single point with density of states (11 atoms, 320 k-points, 2,250-point k-mesh for the density of states, spin-polarised): 3.7 min on 16 vCPUs (AMD EPYC)."]}}